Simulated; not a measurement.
{"formula": "Ca8MgZn2", "space_group": "C2/m", "property": "magnetic ground state among collinear orders", "method": {"name": "r²SCAN", "program": "dft", "known_error": "On metals with no moment on V to Ni or in an f shell in our tests, it told rightly whether a magnet has a net moment or is an antiferromagnet in 4 of 7, gave moments to 7 of 18 that have no magnetic order, and made weak magnets' moments several times too large. Its competing phases and elements may have used any of our builds. Put on one zero, their energies agreed within 0.13 meV per atom in nine of ten, but about one magnetic run in fifty ended in another state."}, "notes": ["The moments are spins alone, and a site's is that within a sphere whose radius is about 0.4 of its atom's shortest bond.", "A label such as Ca4 counts that element's sites, in the structure's order.", "The polarisation is averaged over about 0.1 eV.", "r²SCAN can give a metal moments that are too large, or that the real one lacks, and can choose the wrong order."], "caution": "Some of these results are doubtful; see the notes after them.", "structure": {"cell": {"a": 18.617, "b": 3.984, "c": 10.56, "beta": 102.7}, "sites": [["Ca", "4i", 0.1617, 0, 0.5127], ["Ca", "4i", 0.1718, 0, 0.9096], ["Ca", "4i", 0.3556, 0, 0.8029], ["Ca", "4i", 0.4717, 0, 0.3092], ["Mg", "2a", 0, 0, 0], ["Zn", "4i", 0.2745, 0, 0.2684]], "relaxed_in": "r²SCAN", "starting_structure": "a calculated one from the Alexandria database"}, "values": {"magnetic_order": "ferromagnetic", "kind_of_order_is_decided_in_this_method": false, "net_moment_μB_per_formula_unit": 0.12, "magnetisation_T": 0.004, "site_moments_μB": {"Ca4": 0.04, "Zn": -0.12}, "spin_polarisation_at_fermi_level_percent": 19, "list_of_orders": [{"order": "parallel spins", "energy_meV_per_magnetic_atom": 0}, {"order": "no moments", "energy_meV_per_magnetic_atom": 42}]}, "ground_state": {"method": "r²SCAN", "program": "dft", "energy_above_hull_meV_per_atom": 42}, "notes_on_the_results": {"notes": ["A rougher run with slight opposed spins ended close enough in energy to parallel spins that those may not be the lowest, so the kind of order isn't decided.", "By their coarse meshes of k-points, the list's energies can be several meV off.", "This is the lowest state found from seven collinear starts. The list's distances and energies, per Zn, are from rougher runs with fewer k-points, on the structure relaxed from parallel spins. With the full k-points, and relaxed only where that promised a gain, the best other state lies 40 meV per Zn higher. One rougher run, whose opposed spins are slight within the atomic spheres, ended 13.7 meV per Zn above parallel spins, and isn't counted among the other states. So parallel spins may lead by less or not at all."]}}